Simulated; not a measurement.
{"formula": "TiBr3", "space_group": "P6_3/mcm", "property": "electric field gradients and quadrupole couplings", "method": {"name": "r²SCAN+U+rVV10 (U = 1.4 eV on Ti)", "program": "dft", "known_error": "In our tests on 74 crystals, none a known magnet or with a U, 83 quadrupole couplings lay typically 10% from the measured ones, but small ones can be far off, and in four salts with nearly degenerate d orbitals Fe's Mössbauer splittings were mostly 1.6 to 3 times too large."}, "notes": ["The gradients are for atoms at rest. Vzz is the tensor's principal value of largest size. A coupling is the size of eQVzz/h, for the isotope's tabulated quadrupole moment Q (Stone, IAEA, INDC(NDS)-0833, 2021).", "The gradients are those of the magnetic state, whose order, uneven filling of the orbitals or slight distortion can give a site a gradient or an asymmetry that the structure's symmetry forbids. Where it makes a site's atoms differ, the largest is given. An NQR line leaves out the hyperfine field of that order, which would split it.", "The remaining notes are on the crystal's structure and ground state.", "In our tests on five chlorides and bromides, the gap in r²SCAN with a U was up to 1.5 eV too narrow.", "r²SCAN+U+rVV10 can choose the wrong magnetic order, or give one to a crystal that really has none.", "A U can give moments to a compound with one d electron that really has none, as it does the metal SrVO₃, and VO₂, whose ions really pair."], "caution": "The crystal's structure or ground state is in some doubt; see the notes after the results.", "structure": {"cell": {"a": 6.584, "c": 6.174}, "sites": [["Ti", "2b", 0, 0, 0], ["Br", "6g", 0.315, 0, 0.25]], "relaxed_in": "r²SCAN+U+rVV10 (U = 1.4 eV on Ti)", "starting_structure": "a calculated one from the Materials Cloud three-dimensional crystals database, as copied in the data set Massive Atomic Diversity"}, "values": {"sites": {"Ti": {"Vzz_1e21_V_per_m2": -9.14, "asymmetry": 0.0, "isotope": "49Ti", "quadrupole_coupling_size_MHz": 54.6, "highest_NQR_line_MHz": 11.7}, "Br": {"Vzz_1e21_V_per_m2": -16.0, "asymmetry": 0.44, "Vzz_axis": "at right angles to c", "isotope": "79Br", "quadrupole_coupling_size_MHz": 119, "highest_NQR_line_MHz": 61.6}}}, "ground_state": {"method": "r²SCAN+U+rVV10", "program": "dft", "energy_above_hull_meV_per_atom": 20, "magnetic_order": "antiferromagnetic"}, "notes_on_the_results": {"notes": ["By Löwdin's projections, Br's p orbital along the axis of Vzz holds 1.88 electrons, and the two across it 1.75 each on average. These counts move charge from anions to cations, so they compare only between sites with like neighbours, and to about 0.03 electron. In our tests an imbalance of under 0.2 electron followed the gradient poorly.", "The remaining notes are on the crystal's structure and ground state.", "The crystal lies 20 meV per atom above another structure of this formula, a measured one (COD 1535702) in space group P-1.", "The electrons with a U may settle in several states, and this is the lowest that a search found in this cell."]}, "run_times": {"this_property": ["r²SCAN+U+rVV10 single point with electric field gradients (16 atoms, 90 k-points, spin-polarised): 16 s on 16 vCPUs (AMD EPYC).", "r²SCAN+U+rVV10 single point (16 atoms, 90 k-points, spin-polarised): 27 s on 16 vCPUs (AMD EPYC).", "Together these used 11 vCPU-minutes."]}}